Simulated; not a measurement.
{"formula": "Cu2HgGeS4", "space_group": "I-42m", "property": "large polarons", "method": {"name": "r²SCAN, by Fröhlich's model and Feynman's solution of it, from the band masses, the Born charges and the vibrations at Γ", "program": "dft", "known_error": "In our tests on six simple semiconductors and halides, the electrons' coupling lay within 20% of the value that follows from measurements in five (listed by Devreese, arXiv:cond-mat/0004497) and was half of it in CuCl (whose measured phonon we took from memory), and holes, edges of d or f bands and compounds of Pb, Bi or Po weren't tested."}, "notes": ["Spin–orbit coupling is left out. Where the edge is made of the p, d or f levels of Hg, it can change a mass severalfold, and the other values change with the mass.", "Masses are in electron masses, at the polar phonons' energy from each band edge, and α is the Fröhlich coupling. The model leaves out short-range forces, which can trap a carrier whatever its α.", "The remaining notes are on the crystal's structure and ground state.", "The ground state's two gaps alone don't show whether spin–orbit coupling has inverted the bands.", "r²SCAN puts Cu's and Ag's filled d levels too high, so such a compound's gap is typically 0.6 to 1.1 eV too narrow, and can close."], "caution": "Some of these results are doubtful; see the notes after them.", "values": {"electron_frohlich_coupling": null, "electron_polaron_binding_meV": null, "electron_polaron_mass_m_e": null, "hole_frohlich_coupling": null, "hole_polaron_binding_meV": null, "hole_polaron_mass_m_e": null, "mean_longitudinal_polar_phonon_meV": null}, "structure": {"cell": {"a": 5.507, "c": 10.494}, "sites": [["Cu", "4d", 0, 0.5, 0.25], ["Hg", "2a", 0, 0, 0], ["Ge", "2b", 0, 0, 0.5], ["S", "8i", 0.2251, 0.2251, 0.365]], "relaxed_in": "r²SCAN", "starting_structure": "a measured one from the Crystallography Open Database"}, "ground_state": {"method": "r²SCAN", "program": "dft", "energy_above_hull_meV_per_atom": 0, "magnetic_order": "none"}, "notes_on_the_results": {"notes": ["A polar vibration is so soft that the coupling depends on small errors in the forces. The lowest polar one lies at 44 cm⁻¹, and its kinetic energy is 48% Hg, 37% Cu and 15% S.", "ε∞ is 10.54 and ε₀ is 15.4, and 1/ε∞ − 1/ε₀, as a mean over directions, is 0.0296. The longitudinal polar modes that screen most lie between 6 and 46 meV. One mean stands for them only roughly. Of all this, only ε∞ counts as a value.", "Electrons, at Γ: the conductivity mass is 0.081, and α uses ⟨√m⟩² = 0.081. Summed over the polar modes, α is 0.23, and with a mean phonon of 22 meV the length √(ħ/2mω) is 46.3 Å. The polaron is bound by 5.0 meV, and its mass is 0.084. None of these numbers for the electrons counts as a value, since they rest on that soft vibration.", "Holes, at Γ: the conductivity mass is 0.41, and α uses ⟨√m⟩² = 0.55, over 3 bands. Summed over the polar modes, α is 0.61, and with a mean phonon of 22 meV the length √(ħ/2mω) is 17.8 Å. The polaron is bound by 13.4 meV, and its mass is 0.47. With the band's anisotropy, the coupling is taken to add to the polaron's mass as α = 0.78 would in a round band. By direction and band, the masses run from about 0.092 to 1.5 or more, so one mass stands for them only roughly. None of these numbers for the holes counts as a value, since they rest on that soft vibration.", "With so narrow a calculated gap, ε∞ and a light band's mass can be far off, and the polarons' values with them."]}, "run_times": {"this_property": ["r²SCAN DFPT Γ-point phonons, permittivity and Born charges with their ground state (8 atoms, 245 k-points, 2,400-point k-mesh for the field's response in a reduced basis): 12 min on 16 vCPUs (AMD EPYC).", "r²SCAN single point with band energies (8 atoms, 147 k-points, bands at 49 k-points): 17 s on 4 vCPUs (AMD EPYC).", "Together these used 3.2 vCPU-hours."]}}